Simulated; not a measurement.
{"formula": "Zr5Co2Ir", "space_group": "I4/mcm", "property": "orbital make-up of the electronic states", "method": {"name": "r²SCAN, with Löwdin's projections of the states", "program": "our DFT code", "known_error": "In our tests on 61 crystals, our DFT code and VASP agreed within 0.05 eV on a centre and 1 point on a share nine times in ten, but another choice of orbitals often changes a share by 10 to 60% of itself, and typically moves a centre by 0.1 eV, or by 0.3 for an early metal's d and 0.7 for a metal's p."}, "notes": ["Our DFT code projects the states on free atoms' orbitals, made orthogonal by Löwdin's method, and our own script averages over energy, so counts and shares are approximate.", "A shell's centre is the mean energy of the middle 80% of its filled states, over all its element's atoms, and its marks are the means around their 10% and 90% points. Its count includes its share of the bonds, so a formally empty shell has one too.", "Energies are from the Fermi level, and states are counted down to −12 eV, or −17 for Zr 4d. A shell may have gaps between its marks, so its centre is a mean and needn't be a level. Weight in a distant band can pull a mark far out, and the centre too.", "Densities of states are of both spins, and are converged to about 5%, except beside narrow peaks and in dips. Those at the Fermi level are averaged over about 0.1 eV, so beside a steep edge they take in its tail.", "The rest of the states lies in shells that aren't named, such as most elements' outer s, or in no orbital, as between the atoms. Most metals' empty p shells aren't projected on, so their neighbours' counts and shares take in part of that weight.", "These states are calculated without spin–orbit coupling, which would split Ir 5d.", "The remaining notes are on the crystal's structure and ground state.", "r²SCAN puts the magnetic metals Cr, Fe and Co too low in energy beside many of their compounds, so one that has been made can seem unstable, most of all where that element is among its competing phases."], "values": {"filled_shells": {"Zr 4d": {"electrons_per_atom": 3.1, "centre_eV": -2.1, "lower_mark_eV": -4.0, "upper_mark_eV": -0.3}, "Co 3d": {"electrons_per_atom": 7.9, "centre_eV": -1.92, "lower_mark_eV": -3.0, "upper_mark_eV": -0.8}, "Ir 5d": {"electrons_per_atom": 7.9, "centre_eV": -3.34, "lower_mark_eV": -4.0, "upper_mark_eV": -2.0}}, "states_at_the_fermi_level_per_eV_per_atom": 0.88, "mean_states_per_eV_per_atom_in_ranges_from_the_fermi_level": {"−1.5 to 0 eV": 1.05, "−0.3 to 0 eV": 0.93, "0 to 0.3 eV": 1.07, "0 to 1.5 eV": 1.07}, "shares_at_the_fermi_level_percent": {"Zr 4d": 65, "Co 3d": 19, "Ir 5d": 3, "the rest": 13}, "states_at_the_fermi_level_per_eV_per_atom_of_its_element": {"Zr 4d": 0.91, "Co 3d": 0.65, "Ir 5d": 0.22}}, "structure": {"cell": {"a": 6.596, "c": 13.544}, "sites": [["Zr", "4c", 0, 0, 0], ["Zr", "16l", 0.1697, 0.6697, 0.1453], ["Co", "8h", 0.3705, 0.8705, 0], ["Ir", "4a", 0, 0, 0.25]], "relaxed_in": "r²SCAN", "starting_structure": "a calculated one from the Alexandria database"}, "ground_state": {"method": "r²SCAN", "program": "our DFT code", "energy_above_hull_meV_per_atom": 66, "magnetic_order": "none"}, "notes_on_the_results": {"notes": ["Within 1.5 eV of the Fermi level the density of states, per eV and atom and averaged over about 0.1 eV, is highest (1.37) at +0.35 eV. Within 1.5 eV of the Fermi level it is lowest (0.88) at −0.05 eV."]}, "run_times": {"this_property": ["Our DFT code, r²SCAN single point with density of states (16 atoms, 6×6×6 k-mesh, 11×11×11 k-mesh for the density of states): 32 s on 16 vCPUs (AMD EPYC)."]}}